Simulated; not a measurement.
{"formula": "MgS", "space_group": "Fm-3m", "property": "the elastic constants, and the bulk, shear and Young's moduli, in a hybrid", "method": {"name": "small strains in a hybrid, starting from the crystal as relaxed in r²SCANh", "program": "dft", "run_in": "r²SCANh", "as_run": ["The DFT code strained the relaxed crystal in r²SCANh. Its stresses are corrected for a coarse k-mesh by runs of r²SCAN."], "in_general": "The crystal is strained slightly along each independent direction, in the hybrid that relaxed it and its own magnetic order. Each cell's atoms are relaxed on a coarse k-mesh, and r²SCAN's change of stress on a fine one corrects for that, except in a magnetic or correlated insulator, or where a strain nearly closes r²SCAN's gap. The moduli are Hill's means at 0 K. The DFT code relaxes the crystal and each strained cell's atoms, and gives the stresses. Our own scripts combine them and fit the constants."}, "notes": ["The DFT code strained the relaxed crystal in r²SCANh. Its stresses are corrected for a coarse k-mesh by runs of r²SCAN."], "values": {"bulk_modulus_in_GPa": 81, "shear_modulus_in_GPa": 58, "Young's_modulus_in_GPa": 140}, "structure": {"cell": {"a": 5.198}, "sites": [["Mg", "4a", 0, 0, 0], ["S", "4b", 0.5, 0.5, 0.5]], "relaxed_in": "r²SCANh", "starting_structure": "a measured one from the Crystallography Open Database"}, "notes_on_the_results": {"notes": ["Elastic constants in GPa (atoms relaxed under strains of about 1%): C₁₁ = 153, C₁₂ = 44.6, C₄₄ = 60.9.", "A polycrystal, by Hill's mean: bulk modulus 80.6 GPa, shear modulus 58.1 GPa, Young's modulus 140 GPa, Poisson's ratio 0.21.", "Held at the hybrid's lattice and not its own, and with its atoms relaxed, r²SCAN gives a bulk modulus of 80.8 GPa and a shear modulus of 58.0 GPa."]}, "run_times": {"this_calculation": ["r²SCAN relaxation in a fixed cell for the elastic constants, 3 runs (2 atoms, 8×8×8 k-mesh, 1 step): 1 to 3 s each on 4 vCPUs (AMD EPYC), summing to 6 s.", "r²SCANh relaxation in a fixed cell for the elastic constants, 2 runs (2 atoms, 5×5×5 k-mesh, 1 step): 3 s each on 16 vCPUs (AMD EPYC).", "r²SCAN single point for the elastic constants, 4 runs (2 atoms): from 1 s (5×5×5 k-mesh) to 1 s (8×8×8 k-mesh) on 4 vCPUs (AMD EPYC), summing to 4 s.", "Together these used 2.3 vCPU-minutes."]}}